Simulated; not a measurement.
{"property": "adsorption energy", "adsorbate": "Hthd", "adsorbate_name": "2,2,6,6-tetramethyl-3,5-heptanedione (enol)", "adsorbate_formula": "C11H20O2", "surface": "α-cristobalite SiO₂(101) with 4.9 single silanols per nm²", "series": ["Adsorption of the β-diketones on α-cristobalite SiO₂(101) with 4.9 single silanols per nm², changing the end groups", "Adsorption of Hthd on hydroxylated crystalline oxides, changing the oxide", "Adsorption of Hthd on the metals, nitrides and oxides that meet in selective deposition, changing the surface"], "definition": "The energy of the slab with one adsorbate, less those of the relaxed clean slab and the free adsorbate, so that a negative one means binding. It has no zero-point, thermal or spin–orbit term.", "method": "Plane-wave PAW DFT, with a dipole correction and Gaussian smearing of 0.01 eV, extrapolated to none. r²SCAN+rVV10 relaxed the slabs at a cutoff of 570 eV with the Γ point. rev-vdW-DF2, RPBE-D3, HSE06-D3 and ωB97M-V are self-consistent single points on those structures, at 510 eV (570 for ωB97M-V). D3 is the dftd3 library's, with zero damping for RPBE and Becke–Johnson damping for HSE06. The free adsorbate is in a box, at Γ, relaxed from a conformer that the learned potential OrbMol chose. The DFT code's cutoffs are the middle of a smooth edge, and its single points have its search for lower electronic states. The slab's runs have no spin, and that with the adsorbate was tested for a magnetic state.", "slab": "The slab was cut from the bulk crystal, with two sheets of tetrahedra. Its lowest layers are held at the bulk's places, and their cut bonds are capped with H. Its top was annealed with the learned potential PET-MAD-S 1.6, and r²SCAN+rVV10 then chose among several forms. Its cell has 64 O, 32 Si and 16 H, and one adsorbate on one side, which is 0.61 per nm².", "search": "The learned potential PET-MAD with D3 and another learned potential proposed poses from 240 starts and 48 further moves. DFT took a few steps in 10 trials, and went on to relax 4. The search was for the whole molecule, and didn't look for its reactions, whose products may lie much lower. Starts were put in contact, so a barrier may lie between the gas and a structure here.", "known_errors": "Against 14 measured energies of small molecules on hydroxylated silica, r²SCAN+rVV10 failed our check. It missed them by 0.51 eV on average (95% of their mean), mostly binding too strongly, and changes between like cases by 0.30 eV (326%). The other methods' errors in the energies were 83% in rev-vdW-DF2, 78% in RPBE-D3, 101% in HSE06-D3 and 93% in ωB97M-V. All but one of those cases set a powder against the best site of a small patch of glass, which has deep hollows and strained Si. They leave out additions across a Si–O bond, by a rule made after the first results. On quartz, the one crystal, r²SCAN+rVV10's error was 5%. In 76 adsorptions of molecules on silicon and, less often, its oxide and nitride, mostly weak ones, the mean differences from our values corrected to CCSD(T) were 8% (0.05 eV) for r²SCAN+rVV10, 10% for rev-vdW-DF2, 12% for ωB97M-V, 15% for RPBE-D3 and 17% for HSE06-D3. In 70 random cases, two searches that were at least as thorough as this one differed by over 0.05 eV in five (by up to 1.2 eV, or about 50%), and in a sixth only one of them found a minimum with the molecule whole. So a lower structure is missed in a few per cent or more. In 25 cases, 1.3 to 2 times the area moved the energy by 0.02 eV on average (1%), and 0.19 at most. In 27 cases on nine crystalline faces, a slab half as thick again moved it by 0.01 eV on average (1%) and 0.08 at most, but on rutile TiO₂(110) the thickness moved it by up to 0.3 eV (12%).", "adsorption_energy_eV": {"r²SCAN+rVV10": -1.17, "rev-vdW-DF2": -1.05, "RPBE-D3": -1.01, "HSE06-D3": -1.23, "ωB97M-V": -1.21}, "agreement": "The 5 functionals agree on the sign. They span 0.22 eV, or 19% of r²SCAN+rVV10's value.", "log10_of_the_desorption_rate_per_s": {"about": "Only an estimate, which takes the binding energy for the barrier. Its prefactor of 1e16 per second is assumed, and could be off by two or three powers of ten. Each 0.1 eV of error in the energy is about another, and r²SCAN+rVV10 mostly binds too strongly, so the true rate is probably higher, and may lie outside the range. A reaction may come first.", "150 °C": {"r²SCAN+rVV10": 2, "range_over_the_functionals": [1, 4]}, "300 °C": {"r²SCAN+rVV10": 6, "range_over_the_functionals": [5, 7]}}, "in_r²SCAN+rVV10": {"geometry": {"about": "A bond here is a distance within 0.4 Å of the sum of two covalent radii, or 0.3 Å with H.", "binding": "No atom of it is within bonding distance of the surface. It accepts 2 hydrogen bonds.", "hydrogen_bonds_ang": [{"surface O–H···O": 1.68}, {"surface O–H···O": 1.84}], "height_of_its_lowest_C_over_the_outermost_O_ang": 1.18, "its_most_changed_bonds_free_and_adsorbed_ang": {"C–O": [[1.252, 1.265], [1.316, 1.328]]}, "largest_move_in_the_slab_but_for_H_ang": {"O": 0.3}, "shortest_distance_to_its_periodic_images_ang": 5.4}, "parts_of_the_energy_eV": {"straining_the_slab": 0.24, "straining_the_adsorbate": 0.03, "between_its_periodic_images_without_the_slab": -0.01, "joining_the_two_in_those_shapes": -1.43}, "rVV10's_term_within_the_whole_eV": -0.53, "bader_charges_e": {"net_on_the_adsorbate's_atoms": 0.06, "at_its_closest_bonds_before_and_after": {"adsorbate O (which had bonds to 1 C)": [-1.19, -1.22], "surface H (which had bonds to 1 O)": [0.62, 0.66], "adsorbate O (which had bonds to 1 C and 1 H)": [-1.2, -1.22]}}, "dipole_of_the_free_adsorbate_debye": 2.77, "shift_of_the_vacuum_level_on_adsorption_eV": -0.69, "other_relaxed_structures": [{"binding": "No atom of it is within bonding distance of the surface, and it has no ordinary hydrogen bond.", "energy_from_the_same_zero_eV": -0.6}], "structure": {"about": "In Å, from the slab's nearest atom, with z along the outward normal.", "cell_ang": [[12.857, 0.0, 0.0], [-2.052, 12.692, 0.0], [0.0, 0.0, 32.0]], "adsorbate": ["C -2.21 -3.33 1.19", "C -1.34 -2.30 1.92", "C 0.09 -2.39 1.41", "C -1.37 -2.58 3.44", "C -1.92 -0.91 1.68", "O -1.20 0.00 1.18", "C -3.27 -0.64 2.04", "C -3.83 0.60 1.82", "O -3.08 1.57 1.30", "C -5.25 0.98 2.11", "C -5.24 2.08 3.18", "C -6.06 -0.22 2.61", "C -5.89 1.51 0.82", "H -3.23 -3.36 1.59", "H -1.77 -4.32 1.30", "H -2.27 -3.10 0.13", "H 0.73 -1.64 1.87", "H 0.14 -2.28 0.33", "H 0.50 -3.38 1.65", "H -2.38 -2.54 3.84", "H -0.76 -1.85 3.98", "H -0.96 -3.57 3.62", "H -3.88 -1.43 2.44", "H -2.16 1.14 1.15", "H -4.66 2.94 2.85", "H -6.26 2.40 3.38", "H -4.81 1.72 4.12", "H -7.09 0.10 2.78", "H -6.09 -1.02 1.87", "H -5.67 -0.62 3.55", "H -6.94 1.71 1.00", "H -5.81 0.78 0.02", "H -5.42 2.44 0.50"], "nearest_atoms_of_the_slab": ["H 0.00 0.00 0.00", "H -3.31 2.87 0.03", "O -1.61 -6.13 -0.42", "O -3.35 3.42 -0.78", "O -8.89 0.47 -0.29", "O 0.57 0.22 -0.77", "O -2.61 -4.48 -2.16", "H -5.14 -3.79 -0.31", "O -7.46 2.10 -1.72", "O 1.10 -1.95 -2.24", "O -0.04 -4.31 -1.71", "O -5.33 -2.85 -0.36", "O -6.33 -1.26 -2.15", "Si 0.30 -0.54 -2.18", "O -3.75 -1.13 -1.69", "O -4.97 2.20 -2.56", "Si -1.29 -5.34 -1.81", "H -1.32 -7.05 -0.39", "H 0.46 2.54 -0.32", "Si -3.46 2.63 -2.19", "Si 1.00 -3.51 -2.66", "Si -8.73 1.10 -1.77", "O -2.63 1.24 -2.17", "H -3.93 -6.24 -0.42", "O -1.25 -0.93 -2.44", "Si -6.43 2.86 -2.71", "H -7.88 -2.87 -0.34", "H -9.74 0.05 -0.11"]}}, "orbital_levels_from_the_vacuum_eV": {"about": "A thin slab's edges differ from a thick crystal's, and may be those of either face. An empty level within 1.2 eV of the vacuum is left out.", "r²SCAN+rVV10": {"clean_slab_over_the_whole_zone": {"highest_filled": -8.31, "lowest_empty": -1.59}, "free_adsorbate": {"highest_filled": -6.02, "lowest_empty": -1.98}, "with_the_adsorbate_on_the_mesh": {"highest_filled": -6.46, "lowest_empty": -2.5, "shares_of_those_on_the_adsorbate": [0.98, 0.98]}}, "HSE06": {"clean_slab_over_the_whole_zone": {"highest_filled": -9.17, "lowest_empty": -1.4}, "free_adsorbate": {"highest_filled": -6.54, "lowest_empty": -1.61}, "with_the_adsorbate_on_the_mesh": {"highest_filled": -6.95, "lowest_empty": -2.11, "shares_of_those_on_the_adsorbate": [0.98, 0.98]}}}, "runs_below": "They are those on the slab with its adsorbate, and any that ran out of memory. The references' had like inputs, and are left out with their warnings. The first steps were stopped after six on purpose, which the DFT code can call a failure.", "run_times": ["relaxations with a learned potential, and not DFT (145 atoms): 62 s on one shared H100.", "search for poses with the learned potential PET-MAD-S 1.6.0 and D3 (145 atoms): 2,809 s on 16 vCPUs (AMD EPYC).", "r²SCAN+rVV10 first steps from several poses in the DFT code, 3 runs (145 atoms): 214 to 847 s each on 8 vCPUs (AMD EPYC, Intel Xeon).", "r²SCAN+rVV10 relaxation, 4 runs (145 atoms): 224 to 504 s each on 8 vCPUs (AMD EPYC, Intel Xeon).", "run in the DFT code that needed more memory, 3 runs: 95 to 111 s each on 8 vCPUs (AMD EPYC).", "r²SCAN+rVV10 single point, 3 runs (145 atoms): 74 to 159 s each on 16 vCPUs (AMD EPYC).", "rev-vdW-DF2 and RPBE single points (145 atoms): 44 s on 8 vCPUs (AMD EPYC).", "HSE06 single point (145 atoms): 14 s on one H200.", "ωB97M-V single point (145 atoms): 31 s on one H200."]}